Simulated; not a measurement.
{"formula": "Ba4Ta2O9", "space_group": "C2/c", "property": "effective masses", "method": {"name": "r²SCAN without spin–orbit coupling or phonons, as the bare bands' conductivity masses, averaged over each edge's carriers at 300 K", "program": "The DFT code and BoltzTraP2 26.3.1", "known_error": "We have no test on bands as narrow as its holes', whose masses depend strongly on the functional, and whose real carriers often hop as small polarons, while in our tests the electrons' masses of 12 semiconductors were 8% off HSE06's."}, "notes": ["A carrier's mass is the harmonic mean over directions.", "The distance to the next band is the least at one k-point, among the states within 0.1 eV of the edge.", "Spin–orbit coupling on its heavy atoms can change the masses markedly.", "Coordinates of k are in the reciprocal axes of the conventional cell.", "The remaining notes are on the crystal's structure and ground state.", "In a wide-gap oxide of Ti, V, Nb, Ta, Mo or W, the gap in r²SCAN is typically 0 to 15% below the measured edge of absorption, by our tests."], "caution": "The crystal's structure or ground state is in some doubt; see the notes after the results.", "values": {"electron_mass_mₑ": 0.8, "electron_masses_by_direction_mₑ": {"at 2° from [10−1]": 0.55, "along b": 0.59, "at 27° from [101]": 4.0}, "electron_density_of_states_mass_mₑ": 1.2, "effective_density_of_conduction_states_at_300_K_per_cm3": 3.4e+19, "conduction_bottom_at": "Γ", "distance_to_the_next_conduction_band_eV": 0.12, "hole_mass_mₑ": 3.5, "hole_masses_by_direction_mₑ": {"at 2° from the normal to the bc plane": 2.3, "along b": 3.0, "at 2° from c": 12}, "hole_density_of_states_mass_mₑ": 5.5, "effective_density_of_valence_states_at_300_K_per_cm3": 3.3e+20, "valence_top_at": "zone-boundary point k = (0.5, 0.5, 0)", "distance_to_the_next_valence_band_eV": 0.01}, "structure": {"cell": {"a": 10.234, "b": 6.029, "c": 16.172, "beta": 90.5}, "sites": [["Ba", "4a", 0, 0, 0], ["Ba", "4e", 0, 0.0138, 0.25], ["Ba", "8f", 0.165, 0.4863, 0.6138], ["Ta", "8f", 0.1683, 0.4869, 0.831], ["O", "4e", 0, 0.4771, 0.25], ["O", "8f", 0.0696, 0.2538, 0.8806], ["O", "8f", 0.1138, 0.2891, 0.4042], ["O", "8f", 0.173, 0.0784, 0.1131], ["O", "8f", 0.2409, 0.2211, 0.7435]], "relaxed_in": "r²SCAN", "starting_structure": "a calculated one from the Alexandria database"}, "ground_state": {"method": "r²SCAN", "program": "dft", "energy_above_hull_meV_per_atom": 20, "magnetic_order": "none"}, "notes_on_the_results": {"notes": ["The remaining notes are on the crystal's structure and ground state.", "The crystal lies 20 meV per atom above another structure of this formula, one from the Materials Project in space group P6_3/m."]}, "run_times": {"this_property": ["r²SCAN single point with band energies, 6 runs (30 atoms, 24 k-points): from 15 s (bands at 39 k-points) to 82 s (bands at 320 k-points) on 16 vCPUs (AMD EPYC), summing to 5.3 min.", "BoltzTraP2, band interpolation and Boltzmann transport (30 atoms, 18 bands, 671 irreducible k-points): 26 s on 4 vCPUs (AMD EPYC).", "Together these used 86 vCPU-minutes."]}}